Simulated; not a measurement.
{"film": "amorphous In–Ga–Zn oxide (In:Ga:Zn = 2:1:2)", "defect": "an oxygen vacancy", "method": "Plane-wave PAW DFT in VASP 6.6.1, with the potentials In_d, Ga_d_GW, Zn, O and H, at 450 eV, in a periodic amorphous cell of about 72 metal atoms, made self-consistent at the one k-point (¼, ¼, ¼). Each run begins with a rough one in PBEsol, which in a charged cell gives a BRMIX warning, as it starts from neutral atoms. Every run is a single point at a structure that r²SCAN relaxed in our DFT code, in a cell that a learned potential had quenched. A defect's structure is a minimum from a search about one site. It needn't be the lowest there, nor its charge the stable one. The cell has one defect for about 100 O, and a uniform background cancels any charge. Its O are matched to the perfect film's by the least movement, which also names any vacant site, and a distance from the defect is from the nearest of that site and its H. r²SCAN and LAK are meta-GGAs, and HSE06 is a screened hybrid. A shift is a core electron's binding energy, as XPS sees it, less its element's mean in the perfect cell. An initial-state shift has no hole, and is that of the depth of r²SCAN's 1s level, for the metals too. A shift with the hole comes from the cost in total energy of taking an electron from one atom's O 1s, In 3d, Ga 2p or Zn 2p shell and out of the cell, while the valence electrons relax, without spin, and the atoms and the other core electrons are held. That cost less the 1s level's depth is set against its mean over eight O, or two atoms of that metal, drawn at random from the perfect cell, and the difference is added to the initial-state shift. A defect's cell is aligned with the perfect one on the levels of the half of the atoms that lie furthest from the defect. The atoms described are any hydroxyl's O, the nearest metal to any H on metal and, where electrons are trapped, the nearby metal or pair of metals whose spheres gain most s electrons in r²SCAN. Beside an H, those must also match the metals that hold the electrons in our DFT code. If that leaves no O or no metal, the most changed one is added, which is that within 4 Å whose 1s level the defect moves most, up or down. In, Ga and Zn count as bonded to O within 2.65, 2.35 and 2.5 Å, and to H within 2.45, 2.2 and 2.25, and H to O within 1.3.", "film's_making": "The film is modelled by 7 cubic, periodic and stoichiometric cells of 161 atoms, with no surface and no hydrogen of their own. A learned potential cooled each from a melt, at 10 K/ps from 1,900 to 700 K, at no pressure. 1 more of this film's cells was dropped for beginning to crystallise. r²SCAN relaxed the cells to zero pressure, though a cube keeps a shear stress of about 1 GPa, and aged them: it put a vacancy (neutral, and +2) or a proton at each O, or a hydride beside each metal atom, relaxed, undid that and relaxed again, and kept any form that was over 0.04 eV lower with no O–O or metal–metal bond. A wider search can still find lower ones. A sputtered or ALD film isn't made so, and its structure may differ.", "known_errors": "An initial-state shift can have the wrong sign beside a defect: in our first 450 or so defects, r²SCAN's hole added 0.4 to 1.0 eV at a hydroxyl, and took 0.3 to 1.0 eV from a metal with trapped electrons, 0.2 ± 0.1 from a hydride's metal and 0.1 ± 0.2 from an O beside a vacancy. Beside a charged defect that was alone, with no free carriers, the shifts would be roughly 0.2 eV higher for each positive charge and lower for each negative one, which can be 100% of them, and that isn't added. The few drawn atoms leave the zero of the shifts with a hole unsure by about 0.04 eV, or 8% of a shift of 0.5 eV. In five defects' cells, a cutoff of 600 eV or four k-points moved r²SCAN's shifts by at most 0.01 eV, or 2% of their mean size. Between gases, such shifts were within about 5% of those of PySCF with all electrons, though each metal had only two or three gases. No larger cell was tried, and no second code has repeated a film.", "lab_check": "Against hydroxyls' measured O 1s shifts in eight crystalline hydroxides and oxyhydroxides, r²SCAN's were 14% (0.16 eV) off on average, mostly too small, which passes our bar of 25%. LAK's and HSE06's were 12% off. In amorphous InGaZnO₄, ZnGa₂O₄ and ZnAl₂O₄, seven separations of O 1s from a metal's line, less the same in that metal's own oxide, were 92% (0.23 eV) off in r²SCAN, which misses that bar, though the sources themselves scatter by 0.1 to 0.3 eV. The shifts of metal–metal bonds in GaSe and InSe had the right sign and were 33% too small, but are too few for a test. No shift at a vacancy or a hydride was checked.", "series": "XPS shifts: oxygen vacancies in amorphous In–Ga–Zn oxide (In:Ga:Zn = 2:1:2)", "cell": {"name": "cell 3, site 116", "atoms_with_no_defect": "In28 Ga14 Zn28 O91", "side_Å": 12.62, "film's_density_g/cm³": 6.03}, "charge": "+2", "metals_about_the_vacant_site_in_the_perfect_film": "In2Zn", "atoms_within_4_Å_of_the_defect_or_described_below,_by_their_numbers_in_this_cell,_xyz_in_Å": "the vacant site: 0.00 0.00 0.00; O 86: 0.74 -0.99 1.38; In 23: 1.63 -1.55 -0.67; In 24: 0.81 0.92 2.06; O 101: -2.45 -0.98 0.66; Zn 49: -0.11 2.75 -0.43; O 93: 0.41 -1.24 -2.50; In 21: -0.98 -2.25 1.40; O 141: 0.73 1.82 -2.05; O 140: 1.47 2.39 0.75; O 137: -1.29 2.43 1.06; O 113: 0.14 -3.03 -0.27; In 4: -2.70 -0.53 -1.34; O 157: 3.03 0.00 -0.59; Zn 54: 2.35 1.74 -1.03; Ga 37: 0.04 0.46 -3.10; O 135: -1.77 0.53 -2.87; Zn 46: -0.78 -2.92 -2.03; O 142: -3.27 1.61 -0.87; In 10: 2.57 -1.63 2.52; O 136: 2.62 0.42 2.92", "atoms": [{"line": "O 1s of atom 86", "is": "the most changed O within 4 Å", "neighbours_(and_how_many_O_each_metal_has)": "In at 2.03 Å (4 O), In at 2.12 Å (5 O), In at 2.25 Å (5 O), In at 2.30 Å (6 O)", "from_the_defect_Å": 1.85, "in_the_perfect_film": "In at 2.07 Å (5 O), In at 2.13 Å (5 O), In at 2.15 Å (5 O), Zn at 2.20 Å (4 O)", "moved_from_there_Å": 1.25, "initial-state_shift_in_r²SCAN_eV": 0.85, "of_which_the_change_from_the_perfect_film_eV": 0.7, "shift_with_the_hole_eV": {"r²SCAN": 0.66, "LAK": 0.7, "HSE06": 0.73}}, {"line": "In 3d of atom 24", "is": "the most changed metal within 4 Å", "neighbours": "O at 2.03, 2.04, 2.07 and 2.08 Å; nearest metal Ga at 3.01 Å", "from_the_defect_Å": 2.4, "in_the_perfect_film": "O at 2.10, 2.13, 2.13, 2.14 and 2.15 Å; nearest metal Zn at 2.97 Å", "moved_from_there_Å": 0.26, "initial-state_shift_in_r²SCAN_eV": 0.33, "of_which_the_change_from_the_perfect_film_eV": 0.59, "shift_with_the_hole_eV": {"r²SCAN": 0.37, "LAK": 0.34, "HSE06": 0.42}}], "other_atoms_within_4_Å": {"columns": "the atom (and its neighbours), its distance from the defect in Å, its initial-state shift in r²SCAN, and the change in that from the perfect film, in eV", "rows": ["In 23 (6 O) 2.35 0.15 0.14", "O 101 (In3) 2.72 0.01 0.16", "Zn 49 (4 O, was 5 O) 2.79 0.33 0.43", "O 93 (InGaZn2) 2.82 0.53 0.17", "In 21 (5 O) 2.82 0.31 0.03", "O 141 (GaZn3) 2.84 0.32 0.15", "O 140 (In2Zn2) 2.90 0.41 0.65", "O 137 (Ga2Zn) 2.95 0.31 0.42", "O 113 (In2Zn2) 3.04 0.10 -0.05", "In 4 (5 O) 3.06 0.36 -0.03", "O 157 (In3Zn) 3.08 0.30 0.10", "Zn 54 (4 O) 3.10 0.13 0.15", "Ga 37 (4 O) 3.14 -0.07 0.00", "O 135 (In2Ga) 3.41 0.04 -0.01", "Zn 46 (4 O) 3.63 0.31 -0.03", "O 142 (In3Ga) 3.74 0.29 0.02", "In 10 (5 O) 3.95 0.30 0.23", "O 136 (In2Zn) 3.95 -0.27 0.18"]}, "initial-state_shifts_in_r²SCAN_of_the_cell's_90_O": {"mean_change_from_the_perfect_film_of_the_11_within_4_Å_eV": 0.23, "greatest_eV": {"here": 0.85, "at_the_same_sites_in_the_perfect_film": 0.59}, "number_over_+0.8_eV": {"here": 1, "at_the_same_sites_in_the_perfect_film": 0}}, "rough_addition_to_the_shifts_beside_the_defect_if_it_were_alone,_with_no_background_or_free_carriers,_as_a_point_charge_in_the_film's_calculated_static_permittivity_eV": 0.4, "mean_seconds_for_one_hole_on_16_vCPUs,_with_the_last_two_starting_from_r²SCAN's_orbitals": {"the start in PBEsol": 296, "r²SCAN": 364, "LAK": 351, "HSE06": 2052}, "run_times": ["r²SCAN ground state, with core levels and field gradients, in VASP, 2 runs (160 to 161 atoms): 564 to 779 s each on 16 vCPUs (AMD EPYC).", "single points with a core hole in r²SCAN, then LAK, then HSE06, in VASP, 2 runs (160 atoms): 3,024 to 3,107 s each on 16 vCPUs (AMD EPYC).", "LAK ground state, with core levels and field gradients, in VASP (160 atoms): 993 s on 16 vCPUs (AMD EPYC).", "HSE06 ground state, with core levels and field gradients, in VASP (160 atoms): 2,849 s on 16 vCPUs (AMD EPYC)."]}